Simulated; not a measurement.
{"formula": "MnGa2TeSe3", "space_group": "P1", "property": "phonon spectrum", "method": {"name": "harmonic phonons by finite displacements in r²SCAN+rVV10", "program": "The DFT code for the forces and phonopy 4.13 for the dynamical matrices, with our own scripts for the force constants, their interpolation and the sums", "known_error": "In our tests of r²SCAN on magnetic insulators, mostly with a U, the highest optical frequency at Γ, without any longitudinal shift, was typically 1% from the measured one and at worst 35% (17 crystals), and the entropy, which lacks the spins' part, up to 22% too low (4). Those tests had phonopy's usual interpolation, and not this one, which hasn't been tested against measurement. It's least sure for the softest sound waves, which it can make too stiff or too soft, and so for the displacements, above all in layers, chains or molecules."}, "notes": ["The force constants are from frozen waves at 8 distinct wavevectors, on a superlattice that is at least 11 Å across.", "The LO–TO splitting is from Born charges and ε∞ found by perturbation theory with PBEsol+U, on the crystal as relaxed in PBEsol+U, with a U of 3.9 eV on Mn, so the longitudinal modes and the highest frequency are less sure than the rest.", "The optical frequencies at Γ are without the shift of the longitudinal modes.", "The sums over the modes are given whether or not the crystal survives to each temperature, and leave out anharmonicity, thermal expansion and the spins' part.", "An instability between the calculated wavevectors could be missed, as could a weak one to a uniform strain.", "The Debye temperature is that of a Debye spectrum with the same mean frequency, and can lie far from the usual one, which rests on the sound waves.", "Wavevectors q are in the reciprocal axes of the conventional cell.", "The values leave out spin–orbit coupling.", "The remaining notes are on the crystal's structure and ground state.", "Without a U, the gap in r²SCAN+rVV10 of a compound with moments on an open d shell can be several times too narrow.", "r²SCAN+rVV10 can choose the wrong magnetic order, or give one to a crystal that really has none."], "values": {"has_imaginary_modes": false, "highest_frequency_cm-1": 263, "optical_frequencies_at_gamma_cm-1": [66, 73, 86, 92, 98, 112, 128, 163, 182, 195, 208, 215, 222, 225, 231, 238, 240, 243], "highest_longitudinal_frequency_at_gamma_cm-1": 263, "frequencies_at_zone_boundary_cm-1": {"q = (0, 1/2, 1/2)": [36, 52, 66, 68, 78, 85, 87, 97, 106, 131, 151, 170, 196, 208, 214, 217, 233, 234, 244, 250, 257], "q = (1/2, 1/2, 0)": [39, 48, 56, 61, 63, 68, 87, 90, 118, 143, 165, 175, 196, 211, 216, 224, 227, 236, 239, 246, 250], "q = (1/2, 0, 0)": [41, 55, 61, 69, 76, 83, 88, 93, 110, 131, 149, 174, 195, 209, 212, 219, 232, 239, 243, 246, 254], "q = (1/2, 0, 1/2)": [42, 54, 65, 70, 74, 81, 88, 98, 108, 131, 148, 170, 196, 208, 216, 221, 227, 236, 243, 248, 257], "q = (1/2, 1/2, 1/2)": [42, 48, 50, 57, 60, 75, 83, 98, 112, 148, 168, 170, 194, 209, 216, 221, 231, 233, 238, 248, 254], "q = (0, 1/2, 0)": [43, 55, 58, 71, 75, 83, 84, 96, 111, 131, 148, 174, 192, 209, 215, 226, 232, 236, 239, 244, 257], "q = (0, 0, 1/2)": [54, 57, 63, 65, 70, 72, 81, 85, 95, 125, 164, 178, 195, 212, 215, 221, 230, 234, 250, 252, 258]}, "dispersion_cm-1": {"(ζ, 0, 0)": {"ζ = 0": [0, 0, 0, 66, 74, 86, 92, 98, 113, 128, 163, 182, 198, 210, 216, 222, 225, 237, 240, 241, 258], "ζ = 1/8*": [16, 20, 27, 68, 73, 83, 92, 97, 112, 128, 162, 180, 197, 210, 215, 223, 225, 237, 240, 242, 258], "ζ = 1/4*": [29, 37, 51, 68, 73, 81, 90, 95, 111, 128, 160, 177, 196, 210, 213, 222, 229, 238, 240, 244, 256], "ζ = 3/8*": [38, 50, 62, 66, 75, 82, 89, 93, 110, 129, 154, 175, 195, 210, 213, 220, 231, 239, 242, 246, 255], "ζ = 1/2": [41, 55, 61, 69, 76, 83, 88, 93, 110, 131, 149, 174, 195, 209, 212, 219, 232, 239, 243, 246, 254]}, "(0, ζ, 0)": {"ζ = 0": [0, 0, 0, 66, 74, 87, 92, 98, 113, 128, 163, 182, 195, 209, 216, 223, 230, 234, 238, 243, 258], "ζ = 1/8*": [15, 20, 27, 66, 75, 84, 91, 97, 112, 128, 162, 181, 195, 210, 216, 222, 231, 234, 239, 243, 258], "ζ = 1/4*": [29, 37, 50, 63, 77, 83, 88, 95, 111, 128, 158, 177, 194, 210, 217, 222, 232, 235, 240, 243, 258], "ζ = 3/8*": [39, 50, 59, 66, 75, 84, 86, 95, 111, 129, 152, 175, 193, 209, 216, 224, 232, 236, 240, 243, 257], "ζ = 1/2": [43, 55, 58, 71, 75, 83, 84, 96, 111, 131, 148, 174, 192, 209, 215, 226, 232, 236, 239, 244, 257]}, "(0, 0, ζ)": {"ζ = 0": [0, 0, 0, 66, 73, 87, 92, 98, 114, 128, 163, 182, 195, 213, 216, 222, 229, 231, 240, 241, 257], "ζ = 1/8*": [17, 18, 26, 66, 73, 84, 90, 95, 111, 129, 165, 180, 195, 213, 216, 223, 229, 231, 241, 242, 257], "ζ = 1/4*": [33, 34, 50, 67, 72, 79, 84, 90, 105, 130, 167, 175, 195, 213, 216, 224, 230, 231, 245, 246, 257], "ζ = 3/8*": [47, 48, 65, 68, 72, 74, 78, 84, 99, 128, 165, 176, 195, 212, 215, 223, 230, 233, 249, 250, 258], "ζ = 1/2": [54, 57, 63, 65, 70, 72, 81, 85, 95, 125, 164, 178, 195, 212, 215, 221, 230, 234, 250, 252, 258]}}, "density_of_states": {"bin_width_cm-1": 20, "percent_of_modes": [0, 2, 10, 15, 11, 5, 4, 4, 7, 5, 10, 15, 13, 0]}, "mean_frequency_cm-1": 151, "mean_frequency_by_element_cm-1": {"Mn": 161, "Ga": 172, "Te": 111, "Se": 147}, "debye_temperature_of_the_mean_frequency_K": 289, "widest_gap_cm-1": 10, "branch_groups": [{"branches": 12, "range_cm-1": [0, 182], "kinetic_energy_percent": {"Se": 48, "Te": 21, "Ga": 21, "Mn": 10}}, {"branches": 1, "range_cm-1": [192, 201], "kinetic_energy_percent": {"Mn": 55, "Se": 21, "Te": 17}}, {"branches": 8, "range_cm-1": [208, 263], "kinetic_energy_percent": {"Ga": 43, "Se": 38, "Mn": 15}}], "zero_point_energy_meV_per_atom": 28.0, "vibrational_free_energy_meV_per_atom": {"50 K": 27, "100 K": 22, "200 K": -1, "298 K": -35, "600 K": -181, "1000 K": -436}, "vibrational_entropy_J_per_K_mol_atoms": {"50 K": 5.6, "100 K": 14.6, "200 K": 28.3, "298 K": 37.5, "600 K": 54.5, "1000 K": 67.1}, "isochoric_heat_capacity_J_per_K_mol_atoms": {"50 K": 9.1, "100 K": 16.8, "200 K": 22.2, "298 K": 23.6, "600 K": 24.6, "1000 K": 24.8}, "isochoric_specific_heat_at_298_K_J_per_g_K": 0.296, "mean_on_site_force_constant_N_per_m": {"Mn": 99, "Ga": 147, "Te": 121, "Se": 124}, "rms_displacement_along_one_axis_at_298_K_Å": {"Mn": 0.122, "Ga": 0.111, "Te": 0.11, "Se": 0.111}, "rms_displacement_along_one_axis_at_0_K_Å": {"Mn": 0.051, "Ga": 0.045, "Te": 0.041, "Se": 0.045}, "rms_displacement_by_axis_at_298_K_Å": {"Mn": {"a": 0.12, "b": 0.115, "c": 0.123}, "Ga": {"a": 0.113, "b": 0.113, "c": 0.106}, "Te": {"a": 0.108, "b": 0.11, "c": 0.116}, "Se": {"a": 0.111, "b": 0.111, "c": 0.105}}}, "structure": {"cell": {"a": 5.723, "b": 5.824, "c": 6.787, "alpha": 113.96, "beta": 114.34, "gamma": 90.85}, "sites": [["Mn", "1a", 0, 0, 0], ["Ga", "1a", 0.5281, 0.4875, 0.012], ["Ga", "1a", 0.7842, 0.2587, 0.5209], ["Te", "1a", 0.3974, 0.8602, 0.2925], ["Se", "1a", 0.156, 0.1219, 0.7491], ["Se", "1a", 0.626, 0.6048, 0.7459], ["Se", "1a", 0.9085, 0.3944, 0.2776]], "relaxed_in": "r²SCAN+rVV10", "starting_structure": "a calculated one from the Open Quantum Materials Database"}, "ground_state": {"method": "r²SCAN+rVV10", "program": "dft", "energy_above_hull_meV_per_atom": 15, "magnetic_order": "antiferromagnetic"}, "notes_on_the_results": {"notes": ["For the interpolation, each force constant, apart from the dipoles' part, which is summed by Ewald's method, is shared among its pair's periodic images, with weights that fall as the seventh power of their distance, and the shares are then adjusted to meet Born and Huang's conditions of rotational invariance and zero stress. That leaves the modes at the superlattice's own wavevectors as they were calculated.", "The zone's boundary is listed only where a wave doubles the cell. The softest mode there has 35% of its kinetic energy on Se, 30% on Te and 27% on Ga.", "The forces are those of its calculated antiferromagnetic order at 0 K.", "The dispersion's lines are in the reciprocal axes of the conventional cell, and run from Γ up to the wave that doubles the primitive cell. A point with * is interpolated, which is least sure for the lowest branches, and can make a real mode imaginary, or an imaginary one real. At ζ = 0 the longitudinal modes have their shift for that direction."]}, "run_times": {"this_property": ["r²SCAN+rVV10 single point, 190 runs (spin-polarised): from 23 s (14 atoms, 96 k-points) to 2.4 min (28 atoms, 48 k-points) on 16 vCPUs, summing to 3.9 h.", "PBEsol+U single point (14 atoms, 32 k-points, spin-polarised): 34 s on 4 vCPUs (AMD EPYC).", "PBEsol+U single point (14 atoms, 126 k-points, spin-polarised): 31 s on 16 vCPUs (AMD EPYC).", "PBEsol+U relaxation (14 atoms, 32 k-points, spin-polarised, 5 steps): 18 s on 16 vCPUs (AMD EPYC).", "PBEsol+U single point with band energies, 2 runs (14 atoms, 126 k-points, spin-polarised): 26 s (bands at 14 k-points) and 54 s (bands at 116 k-points) on 16 vCPUs (AMD EPYC).", "PBEsol+U DFPT permittivity and Born charges with their ground state (14 atoms, 48 k-points, 100-point k-mesh for the density and further k-points of its own for the field's response, spin-polarised): 5.2 min on 16 vCPUs (AMD EPYC).", "phonopy, phonon spectrum and thermal properties from given force constants (7 atoms): 5 s on 4 vCPUs (AMD EPYC).", "phonopy, phonon spectrum and thermal properties from given force constants (7 atoms): 12 s on 1 vCPU (Intel Xeon).", "phonopy, phonon density of states from given force constants (7 atoms): 5 s on 1 vCPU (Intel Xeon).", "phonopy, phonon dispersion from given force constants (7 atoms): 1 s on 1 vCPU (Intel Xeon).", "Together these used 64 vCPU-hours."]}}